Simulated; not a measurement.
{"formula": "Cs3RuCl6", "space_group": "C2/m", "property": "band gap", "method": {"name": "HSE06, without phonons or spin–orbit coupling", "program": "dft", "known_error": "In our one test on a magnet of a 4d or 5d metal HSE06's gap was about 2 eV wider than the measured one, and in 44 magnetic insulators of 3d metals it missed by 0.7 eV on average."}, "notes": ["The least direct gap is taken within one spin.", "An atomic sphere holds only a third to three quarters of a 4d or 5d ion's spin.", "Coordinates of k are in the reciprocal axes of the conventional cell.", "The remaining notes are on the crystal's structure and ground state.", "r²SCAN+rVV10 can choose the wrong magnetic order, or give one to a crystal that really has none."], "caution": "The crystal's structure or ground state is in some doubt; see the notes after the results.", "values": {"band_gap_eV": 2.15, "gap_type": "indirect", "valence_top_at": "zone-boundary point k = (1, 0, 0)", "conduction_bottom_at": "Γ", "least_direct_gap_eV": 2.25, "least_direct_gap_at": "zone-boundary point k = (0, 0, 0.5)", "sizes_of_the_largest_moments_within_atomic_spheres_μB": {"Ru": 0.77}}, "structure": {"cell": {"a": 12.928, "b": 7.441, "c": 8.098, "beta": 121.69}, "sites": [["Cs", "2a", 0, 0, 0], ["Cs", "4i", 0.2332, 0, 0.7361], ["Ru", "2d", 0, 0.5, 0.5], ["Cl", "4i", 0.2964, 0, 0.2308], ["Cl", "8j", 0.0496, 0.2746, 0.346]], "relaxed_in": "r²SCAN+rVV10", "starting_structure": "a calculated one from the Alexandria database"}, "ground_state": {"method": "r²SCAN+rVV10", "program": "dft", "energy_above_hull_meV_per_atom": 52, "band_gap_eV": 0.62, "magnetic_order": "ferromagnetic", "kind_of_order_is_decided_in_this_method": false}, "notes_on_the_results": {"notes": ["Both edges belong to the minority spin.", "The remaining notes are on the crystal's structure and ground state.", "The magnetic order is undecided, since the lowest states are too close to rank with confidence. The spins lie 7.4 Å or more apart and hardly couple, so they would be paramagnetic at all but the lowest temperatures.", "The ground state leaves out spin–orbit coupling, which is strong on Ru, and can change or remove the moments, and with them the order and any gap."]}, "run_times": {"this_property": ["HSE06 single point with band energies (10 atoms, 3×3×3 k-mesh, bands at 6 k-points, spin-polarised): 73 s on 16 vCPUs (Intel Xeon)."]}}